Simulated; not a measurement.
{"formula": "Ag2Al2Te3S", "space_group": "C2", "property": "refractive index and optical absorption", "method": {"name": "r²SCAN+rVV10 by independent particles, moved to HSE06's gap, without excitons, local fields, phonons or spin–orbit coupling", "program": "dft", "known_error": "In our tests on 54 crystals with direct gaps over 1.2 eV, it missed the refractive index measured below the gap by 3% on average, while Abbe numbers were about a quarter too high, and absorption near the edge was often only half the measured."}, "notes": ["If p, d or f levels of Te form a band edge, spin–orbit coupling mixes them, which can shrink the spread between polarisations.", "The onsets share the error of HSE06's gap. In our tests on 80 compounds of Cu or Ag, HSE06 missed the measured gap by 0.35 eV on average, and was usually too narrow.", "The remaining notes are on the crystal's structure and ground state.", "r²SCAN+rVV10 puts Cu's and Ag's filled d levels too high, so such a compound's gap is typically 0.6 to 1.1 eV too narrow, and can close."], "caution": "Some of these results are doubtful; see the notes after them.", "structure": {"cell": {"a": 12.931, "b": 6.255, "c": 6.118, "beta": 116.77}, "sites": [["Ag", "4c", 0.112, 0, 0.8308], ["Al", "4c", 0.1183, 0.4649, 0.385], ["Te", "2a", 0, 0.7033, 0], ["Te", "4c", 0.2475, 0.2208, 0.2634], ["S", "2b", 0, 0.2753, 0.5]], "relaxed_in": "r²SCAN+rVV10", "starting_structure": "a calculated one, made by putting other elements into a structure from the Materials Project or the Crystallography Open Database and relaxing it with the learned potential PET-OMat"}, "values": {"refractive_index_at_long_wavelengths": 2.64, "electronic_permittivity": 6.95, "refractive_index_at_589_nm": 2.9, "refractive_index_at_589_nm_by_polarisation": {"at 17° from a": 2.85, "along b": 2.9, "at 44° from c": 2.94}, "birefringence_at_long_wavelengths": 0.065, "birefringence_at_589_nm": 0.081, "abbe_number": null, "onset_of_direct_absorption_at_1_per_μm_eV": 2.42, "onset_above_band_gap_eV": 0.26, "onset_of_direct_absorption_at_10_per_μm_eV": 3.26, "direct_absorption_at_589_nm_per_μm": 0, "efficiency_of_an_ideal_solar_cell_0.5_μm_thick_by_direct_absorption_percent": 14.2}, "ground_state": {"method": "r²SCAN+rVV10", "program": "dft", "energy_above_hull_meV_per_atom": 37, "magnetic_order": "none"}, "notes_on_the_results": {"notes": ["Every transition is moved up by 0.46 eV, which makes the least direct gap 2.16 eV, as in HSE06. That is also its band gap.", "The transition across r²SCAN+rVV10's least direct gap, at Γ, is allowed: its Kane energy 2|p|²/m is 2.1 eV, as a mean over polarisations.", "Some polarisation reaches 1 per μm at 2.20 eV, and at 2.53 eV all of them do, a spread of 0.33 eV.", "Up to 9 eV, the mean ε₂, smoothed, has peaks of 11 at 4.6 eV and 11 at 5.1 eV.", "The mean index rises by 0.2477 from 656 to 486 nm, for an Abbe number of 7.7, which doesn't count, since the crystal absorbs at or near those wavelengths.", "Sunlight (AM1.5G) offers 11.4 mA/cm² above the band gap of 2.16 eV, of which a film 500 nm thick on a mirror, with no reflection at its front, absorbs 8.3. With only the radiative loss of a perfect absorber with that gap, a film's efficiency would be 14.2%.", "Spin–orbit coupling, which is left out, narrows the least direct gap by 0.13 eV, and may move the onsets by as much. The absorption at 589 nm could then be much stronger."]}, "run_times": {"this_property": ["HSE06 single point with band energies (8 atoms, 50 k-points, bands at 4 k-points): 72 s on 16 vCPUs (AMD EPYC).", "r²SCAN+rVV10 single point with independent-particle optics, 2 runs (8 atoms, 75 k-points): 19 s (1 k-point for the optics, 16 empty bands) and 3.0 min (40 empty bands) on 4 vCPUs (AMD EPYC).", "Together these used 32 vCPU-minutes."]}}